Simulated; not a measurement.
{"formula": "Ag2GeAsSe4", "space_group": "P1", "property": "plasma frequency and Fermi velocity", "method": {"name": "r²SCAN", "program": "The DFT code and BoltzTraP2 26.3.1", "known_error": "In our tests on 28 metals, its plasma frequencies missed the measured ones by 13% in the median and were mostly too high, most of all in the magnets Fe and FeSn, at 1.7 and 2.6 times the measured."}, "notes": ["BoltzTraP2 interpolated the bands from 1586 irreducible k-points. The sums over the Fermi surface are at 300 K, without spin–orbit coupling. The plasma frequency is Drude's, unscreened. All electrons are taken to have one mean free path λ, which isn't calculated. Correlations that make electrons heavier are left out."], "structure": {"cell": {"a": 4.15, "b": 6.698, "c": 6.847, "alpha": 82.23, "beta": 87.66, "gamma": 73.8}, "sites": [["Ag", "1a", 0, 0, 0], ["Ag", "1a", 0.2327, 0.5268, 0.7434], ["Ge", "1a", 0.4754, 0.0393, 0.4986], ["As", "1a", 0.6915, 0.5277, 0.2387], ["Se", "1a", 0.196, 0.7696, 0.3748], ["Se", "1a", 0.4472, 0.2537, 0.1588], ["Se", "1a", 0.6033, 0.725, 0.9078], ["Se", "1a", 0.9566, 0.2446, 0.6519]], "relaxed_in": "r²SCAN", "starting_structure": "a calculated one from the Alexandria database"}, "values": {"plasma_frequency_eV": 2.36, "rms_fermi_velocity_1e5_m_per_s": 3.08, "resistivity_times_mean_free_path_1e-16_ohm_m2": 28.4, "lowest_plasma_frequency_eV": 1.89, "highest_plasma_frequency_eV": 2.77, "resistivity_times_mean_free_path_along_best_axis_1e-16_ohm_m2": 20.8, "resistivity_times_mean_free_path_along_worst_axis_1e-16_ohm_m2": 42.6}, "ground_state": {"method": "r²SCAN", "program": "dft", "energy_above_hull_meV_per_atom": 82, "magnetic_order": "none"}, "notes_on_the_results": {"notes": ["The plasma frequency is 2.77 eV at 16° from [1−11], 2.33 at 23° from [10−1] and 1.89 at 8° from [111], with a root mean square of 2.36. On their own k-mesh, these sums have 0.51 states per eV and atom at the Fermi level.", "The resistivity times λ is 20.8 × 10⁻¹⁶ Ω m² at 16° from [1−11], 29.4 at 29° from [10−1] and 42.6 at 6° from [111], with a harmonic mean of 28.4."]}, "run_times": {"this_property": ["r²SCAN single point with band energies, 5 runs (8 atoms, 264 k-points): from 21 s (bands at 199 k-points) to 64 s (bands at 1,586 k-points) on 16 vCPUs (AMD EPYC), summing to 2.7 min.", "BoltzTraP2, band interpolation and Boltzmann transport, 3 runs (8 atoms, 2 bands): from 3 s (199 irreducible k-points) to 10 s (1,586 irreducible k-points) on 4 vCPUs (AMD EPYC), summing to 16 s.", "Together these used 45 vCPU-minutes."]}}